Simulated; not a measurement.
{"formula": "Ti2Mn5AlB2", "space_group": "P4/mbm", "property": "magnetic ground state among collinear orders", "method": {"name": "r²SCAN", "program": "dft", "known_error": "On metals of V to Ni other than oxides and halides in our tests, it told rightly whether a magnet has a net moment or is an antiferromagnet in 82 of 96, made strong magnets' net moments 14% too large on average, and gave moments to 13 of 22 that have no magnetic order. Its competing phases and elements may have used any of our builds. Put on one zero, their energies agreed within 0.13 meV per atom in nine of ten, but about one magnetic run in fifty ended in another state."}, "notes": ["The moments are spins alone, and a site's is that within a sphere whose radius is about 0.4 of its atom's shortest bond.", "A label such as Mn1 counts that element's sites, in the structure's order.", "Moments that are too large can reverse the polarisation's sign, as they do in iron.", "In our tests r²SCAN made most magnetic metals' net moments too large, a few by over half. A weak moment can be several times too large, and even a large one may not be real."], "caution": "Some of these results are doubtful; see the notes after them.", "values": {"magnetic_order": "ferrimagnetic", "kind_of_order_is_decided_in_this_method": false, "net_moment_μB_per_formula_unit": 8.78, "magnetisation_T": 0.88, "site_moments_μB": {"Ti": -0.69, "Mn1": 1.02, "Mn2": 2.34, "Al": -0.05, "B": -0.16}, "spin_polarisation_at_fermi_level_percent": -68, "list_of_orders": [{"order": "parallel spins on Mn1 and Mn2 with Ti opposed", "energy_meV_per_magnetic_atom": 0}, {"order": "spins opposed in none of the Mn2–Mn2 pairs at 2.59 Å, none at 2.83 Å and half of the Mn1–Mn1 pairs at 3.08 Å", "energy_meV_per_magnetic_atom": 45}, {"order": "spins opposed in none of the Mn2–Mn2 pairs at 2.59 Å, all at 2.83 Å and all of the Mn1–Mn1 pairs at 3.08 Å", "energy_meV_per_magnetic_atom": 47}]}, "structure": {"cell": {"a": 8.679, "c": 3.084}, "sites": [["Ti", "4g", 0.1712, 0.6712, 0], ["Mn", "2c", 0, 0.5, 0.5], ["Mn", "8j", 0.0687, 0.2203, 0.5], ["Al", "2a", 0, 0, 0], ["B", "4g", 0.3798, 0.8798, 0]], "relaxed_in": "r²SCAN", "starting_structure": "a calculated one from the Alexandria database"}, "ground_state": {"method": "r²SCAN", "program": "dft", "energy_above_hull_meV_per_atom": 74}, "notes_on_the_results": {"notes": ["By their coarse meshes of k-points, the list's energies can be several meV off.", "The polarisation is averaged over about 0.1 eV, and is negative since it favours the minority spin.", "The magnetic order is undecided, since the lowest states are too close to rank with confidence. One of them has a net moment of 9.2 μB per formula unit, and the values are for another.", "This is the lowest state found from 20 collinear starts. The list's distances and energies, per Mn, are from rougher runs with fewer k-points, on the structure relaxed from parallel spins. With the two compared states relaxed and with the full k-points, the best other state whose large spins aren't parallel (spins opposed in none of the Mn2–Mn2 pairs at 2.59 Å, all at 2.83 Å and all of Mn1–Mn1 at 3.08 Å) lies 33 meV per Mn higher. The list leaves out further states, from +83 up.", "The best other state, which lay at +47 meV per Mn in the rougher runs, has relaxed into a structure that differs from the ground state's by a strain of up to 1.6% and shifts of up to 0.04 Å. A start with parallel spins that is relaxed from there reaches no clearly lower form."]}}